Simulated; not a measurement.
{"formula": "Tl3Bi2NpSe6", "space_group": "C2/m", "property": "Mössbauer parameters", "of": {"nucleus": "237Np"}, "method": {"name": "r²SCAN+rVV10", "program": "dft", "known_error": "In our tests its isomer shifts missed 6 measured ones by 6 mm/s on average, of a range of 92."}, "notes": ["The parameters are for atoms at rest. They are calculated with harder PAW data than usual. Velocities are for the γ ray of 59.54 keV. The coupling is eQVzz, for the ground level's tabulated quadrupole moment Q of +3886 mb (Stone, IAEA, INDC(NDS)-0833, 2021).", "The isomer shift is against NpAl₂, from the density at the nucleus by a straight line that is fitted to the measured shifts of 6 sites. So few sites, of which only one is in a metal, make the known error itself unsure. The one of Np(VI) was missed by 16 mm/s when it was left out of the fit. We haven't compared this nucleus's calculated couplings with measured ones.", "Spin–orbit coupling is left out, which can move the gradients at and beside Tl, Bi and Np. In our tests it moved some heavy elements' by next to nothing, and Bi's in Bi₂Se₃ by over half.", "The gradients are those of the magnetic state, whose order, uneven filling of the orbitals or slight distortion can give a site a gradient or an asymmetry that the structure's symmetry forbids.", "The remaining notes are on the crystal's structure and ground state.", "A partly filled 5f shell has several states in r²SCAN, and a calculation can end in one that is up to 0.1 eV per atom above the lowest, with another gap and another ranking of the magnetic orders.", "The ground state's moments on neptunium are the spins alone, without the orbital moments that spin–orbit coupling brings. The real moments on neptunium, and their order, may be quite different, or they may vanish.", "r²SCAN puts the filled 5f levels of neptunium too high and the empty ones too low, so the real gap may be much wider than r²SCAN's.", "The ground state's band edges weren't searched for again with spin–orbit coupling, so its gap with that may be too wide. The ground state's two gaps alone don't show whether spin–orbit coupling has inverted the bands.", "With spin–orbit coupling a gap in r²SCAN+rVV10 is usually too narrow, unless the bands are inverted, so it needn't be nearer the real one than the gap without.", "r²SCAN+rVV10 can choose the wrong magnetic order, or give one to a crystal that really has none."], "caution": "The crystal's structure or ground state is in some doubt; see the notes after the results.", "structure": {"cell": {"a": 7.354, "b": 12.735, "c": 8.007, "beta": 107.86}, "sites": [["Tl", "2a", 0, 0, 0], ["Tl", "4g", 0, 0.334, 0], ["Bi", "4h", 0, 0.1664, 0.5], ["Np", "2d", 0, 0.5, 0.5], ["Se", "4i", 0.2394, 0, 0.7149], ["Se", "8j", 0.2385, 0.3338, 0.7167]], "relaxed_in": "r²SCAN+rVV10", "starting_structure": "a calculated one from the Alexandria database"}, "values": {"sites": {"Np": {"isomer_shift_mm_per_s": 21, "quadrupole_coupling_mm_per_s": null}}}, "ground_state": {"method": "r²SCAN+rVV10", "program": "dft", "energy_above_hull_meV_per_atom": 3, "magnetic_order": "antiferromagnetic", "kind_of_order_is_decided_in_this_method": false}, "notes_on_the_results": {"notes": ["At Np the calculation gives a quadrupole coupling eQVzz of +4.55 mm/s, from Vzz = +2.32 at 63° to its shortest bond (to Se) and η = 0.61, with Vzz in 10²¹ V/m².", "No quadrupole coupling is given as a value, since the f shell may be partly filled, and this calculation can't be relied on for which of its orbitals are filled.", "No hyperfine field is given, since at Np it usually comes mostly from the 5f electrons' orbital moment, which needs spin–orbit coupling.", "The remaining notes are on the crystal's structure and ground state.", "The magnetic order is undecided, since the orders that were compared may have ended in different structures or states."]}, "run_times": {"this_property": ["r²SCAN+rVV10 single point with electric field gradients (24 atoms, 72 k-points, spin-polarised, 800 eV cutoff): 16 min on 32 vCPUs (Intel Xeon)."]}}